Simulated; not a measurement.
{"film": "CuAl2", "face": "θ-CuAl₂(101)", "precursor": "Cu(P(CH3)3)(acac)", "co_reactants": ["Al(CH3)3"], "abbreviations": {"Hacac": "acetylacetone (enol), C5H8O2", "acac": "acetylacetonate, C5H7O2"}, "about": "A calculated cycle of thermal atomic layer deposition (ALD), in growth on one face of the film itself, so it says nothing of nucleation on another material. Its values are calculated, and use a measurement only where they say so. The precursor and the process may never have been tried, and volatility wasn't calculated. * marks an adsorbed species, (g) a gas and (s) a solid. Formulas show which atoms are joined, and no multiple bonds.", "caveat": "In rev-vdW-DF2's tests of this slab with Cl, CO and an adatom, a finer k-mesh than the energies' moved an energy of adsorption by up to 0.03 eV (2.5%), a wider cell (where the site was the same) by 0.01 eV (1.1%), and more held layers by 0.11 eV (10.4%), where the percentages are of those energies' mean size. By rev-vdW-DF2's static energies this ending would take up more Al even at the film's Al-poor limit, so a lone fragment here binds to a face that would probably be partly covered. The film is taken to be this form of the crystal, though it may grow in another, or be amorphous.", "series": ["Thermal ALD on θ-CuAl₂(101) with Al(CH3)3, in which the metal's precursor changes", "Thermal ALD on θ-CuAl₂(101) from Cu(P(CH3)3)(acac), in which the co-reactant changes", "Thermal ALD from Cu(P(CH3)3)(acac) and Al(CH3)3, in which the film or its face changes"], "conditions": "Cu(P(CH3)3)(acac) at 10 Pa for 2 s, then Al(CH3)3 at 100 Pa for 10 s, each followed by 5 s in vacuum. Single Al(CH3)3 units are in equilibrium with larger molecules, which are taken to land as such units with no barrier.", "method": {"slab": "The slab was cut from the crystal at rev-vdW-DF2's lattice (a = 6.044, c = 4.870 Å), and is 6.3 Å thick, with its lowest 42% of atoms held and Al and Cu outermost. In rev-vdW-DF2 its surface energy is 20% above that of the lowest face that was tried, (001), at chemical potentials midway between those of the film's equilibria with its two neighbouring solids.", "dft": "Plane-wave PAW DFT in our DFT code. Each adsorbed fragment and each step was calculated alone on a slab about 11 to 14 Å wide. Learned potentials proposed poses and paths, and rev-vdW-DF2 gave the structures and the adsorbates' harmonic vibrations. r²SCAN+rVV10, optB88-vdW and RPBE are single points on those. optB88-vdW is close kin to rev-vdW-DF2, so their agreement shows little. RPBE has no dispersion, and can leave a molecule unbound on those structures, which acts as a false barrier to its landing, so its kinetics means little for bulky precursors.", "network": "The steps were listed by rule: the loss of each ligand, the scissions of small fragments, chosen transfers of H and of ligands, and the ways to volatile products. A step outside that list may be faster. A metal complex or silane that any of our cycles doses is taken only in the pose in which it lands, even where a step makes it on the face. Some have a form that is lower by 0.2 to about 2 eV, so such a step can be far too slow. A larger ligand breaks down only by the one or two routes that a rough search with the learned potential PET-MAD found easiest, and takes H in one order. That choice matters: for one Ru precursor, adding other cycles' carbon fragments cut the growth 7 to 600 times, and the precursor's own deposition thousands of times. The co-reactant by itself runs on all this cycle's steps, which depend on the precursor's ligands, so its own deposit, and whether growth counts as self-limited, can differ greatly between cycles on one face.", "rates": "Harmonic transition-state theory, on the adsorbates' own modes less a saddle's lowest, with those under 50 cm⁻¹ raised to that, and ideal gases with their full entropy. There's no tunnelling, and equivalent paths count once. Diffusion and a molecule's landing in its adsorbed state are assumed to have no barrier. An atom joins or leaves a solid, with no barrier, as a bare adatom. On a flat face a lone one usually lies well above the solid, so the last ligand may leave more easily at a real step or island. A metal atom can also do so with one of the face's O, as at a kink, and in a further run with one halogen. Either can give etching, which may or may not be real. Where DFT's layers of a compound film's own elements, or of Al or Zn, gather into islands, atoms also pass straight between those and the solids, which can speed etching as well as growth, though a step's values are a lone adatom's. Other atoms first have to leave theirs.", "simulation": "Our own mean-field rate equations, with 15 sites a nm² and nothing fitted to measurements, ran from the clean face for up to 100 cycles. Residues can go on building up for thousands, so even a growth that isn't marked as still changing may later fall, or stop. By-products never return, one with a metal, Si or B but no C or H leaves no faster than its vapour pressure in that functional allows (where it isn't also a reactant, and the calculated solids and 100 Pa of O2 can make it up; RPBE's is often many powers of ten above the others', and can give false etching), and the face keeps its structure. In a cycle, residues stay on top and block the face, and a solid that their chemical potentials favour is only noted. The precursor was also run by itself, on the steps that all its cycles on this face share, and once more with its metal's carbides, nitrides, oxides and phosphides free to grow and one atomic layer of the film within reach. Any carbon of its own can also become graphite, with no barrier, in a third such run, and in no other. In those three its own O, and its N except on a nitride, are crowded as its other fragments are. No other solid has a surface of its own, so the model can miss the growth of an oxide that ends a real window. The cycles ended sooner only where they repeated exactly, or were very slow to integrate. Any others are marked as still changing if their deposit varied by over 5% plus 0.005 atoms a nm² in the last 30, unless they swing. A swing's mean can depend on the time steps. The metal and each calculated compound of the film's two elements can grow, with no barrier to nucleation or to mixing, though a bare metal atom reaches a compound only through its pure solid, and one atomic layer of the earlier film can react in each cycle, or in the whole of a reactant's run by itself. Many windows rest on that depth. Bare foreign adatoms that are under 1e-20 a site name no solid, unless the face also holds islands of them, or bare carbon chains.", "crowding": "A fragment's binding weakens as in DFT's layers of it, or of one with the same two or more atoms other than H, and steeply beyond the densest, which a small cell can make too sharp for a large ligand. Any other, and NH3, is raised by the layer's spreading pressure times its van der Waals footprint, and if it's volatile by at most its binding. Any attraction in DFT's layers is left out, unless single atoms gather into islands. A gas with a calculated vapour pressure counts as volatile above 1e-4 Pa, a sharp switch that can itself start or stop the growth. Only this cycle's own layers lend their curves, so another cycle on this face may crowd the same fragment differently. A molecule that may lie on top of the layer takes almost no room, so one that evaporates slowly can pile up past a layer. A metal complex's saddle is raised as its reactants are, and any other by the mean of its two sides. There are no hydrogen bonds between unlike species, so NH3 and H2O are hindered too much. In 5678 of our rev-vdW-DF2 calculations of a fragment or a saddle in a layer of another, made after this rule was chosen, the mean rise was 0.52 eV, and 0.80 eV by this rule, whose mean error was 0.50 eV (77% of the rises' mean size). 40% of those layers were of O, CO, Cl or F, and 75% on pure metals. A full layer can jam, since a step's products need their whole size in it, which can give a false lack of growth. Growth can be very sensitive to those sizes: making one residue 7% smaller cut one cycle's a hundredfold, and giving fragments that differ only in H their own sizes, in place of one, moved some onsets by over 200 K, in several functionals alike. The model also assumes that H crowds only H, that bare metal atoms crowd only each other, that a co-reactant's own O, N, halogen, Si, B, Al or Zn species crowd only each other (but for O beside a halide or oxide precursor), and that all the rest crowd each other. In DFT's layers those groups do crowd each other. The assumption stands in for a real layer's defects and for reactions on top of it, so the groups' amounts can add up to more than a real face holds. One further run has a single group. Where a layer was calculated in two cells, and its lone fragment binds more strongly in the wider one than in the narrower, that gain is left out, as is any smaller repulsion."}, "checks_against_measurements": ["This model missed our pass mark against published processes (70% of each outcome right, and temperatures within 50 K, better than guessing their median and 75% in order). So did an earlier version, whose cases guided its changes. It ran at its own doses, on flat faces, and is fitted to no case, but wasn't built blind to any. Growth counted, self-limited or not, at any temperature that the paper tried, unless one foreign solid stayed favoured. The figures are rev-vdW-DF2's. Its new cases are too few for a pass. Of 6 processes that grew the metal, it grew it in 3, but all of those are just old cases with one more dose. In 6 that grew an oxide or a nitride, it grew no metal, but nothing else either. For 7 precursors, its temperatures of decomposition were a mean 219 K from the published ones (42% of the absolute temperature; +162 K with its sign), or 120 K (23%; +40 K) if their carbon can become graphite, against 85 K for guessing their median. Many of the published ones are only upper bounds, and one is disputed. On the old cases, which are no test of the changes, it grew the metal in 19 of the 24 that did (RPBE in 4, and rev-vdW-DF2 in 2 if every adsorbate crowds every other), and wrongly in 3 of the 11 that didn't. It was off by 78 K (16%; +58 K) in 18 lowest reported temperatures of growth, against 47 K for guessing, and by 267 K (50%; +255 K) in 8 of decomposition, or 126 K (24%; +37 K) with graphite, against 86 K. Temperatures outside 50 to 650 °C count as those ends, and without graphite 9 of the 15 precursors didn't decompose below 650 °C. Most of the processes that grew the metal burn the ligands of Ru, Rh or Ir, and none confirms the model's growth from a chloride, or of a silicide or an aluminide.", "The model also missed our pass mark on published processes for Co, Cu, Ni, Pt, W and four nitrides, with no silicide or aluminide among them. They were listed beforehand, but the model was then changed after runs on closely related cycles, and a few weren't calculated. In rev-vdW-DF2 it grew the metal in 13 of 15 that did (7 if every adsorbate crowds every other, and 4 in RPBE), though two of those were only a Cu precursor's own decomposition. The count stayed at 13 until more of nitrogen's steps were added, which made it 14, but that came after these results had been seen, so the gain is no test. It grew the metal in just 2 of 12 more that had been set aside as poorer tests. It grew a conducting nitride in 2 of 10 that did, and only from 450 °C. Of 28 that gave an oxide, another nitride or nothing, it wrongly grew the conductor in 11 (4 with that crowding), and nothing in 14. With O₂ or O₃ as the only co-reactant, all 12 processes of Co, Cu, Ni and W really gave oxides, but it gave the metal in 7. It was off by a mean 122 K (23% of the absolute temperature; +89 K with its sign) in 11 lowest reported temperatures of growth, most of all on the nitrides, against 79 K for guessing their median. In 11 temperatures of decomposition, many only bounds and none on Cu or Ni, it was off by 264 K (51%; +264 K), or 135 K (26%; +84 K) with graphite, against 66 K. Those figures count as 650 °C the 2 that didn't grow below that, and the 7 that didn't decompose (1 with graphite).", "Against the tabulated enthalpies of 26 whole reactions of 12 precursors (halides, carbonyls and RuO₄), for each molecule of precursor, the mean absolute error was 1.57 eV (47% of the mean size) in rev-vdW-DF2, 1.59 (47%) in r²SCAN+rVV10, 1.94 (57%) in optB88-vdW and 1.76 (52%) in RPBE. Every one was too far uphill in every method, so the methods' spread doesn't show this error. VASP repeated three of them in all but RPBE, and was a further 0.05 to 0.36 eV uphill (2% to 13% of the error). In rev-vdW-DF2, 93 differences between them of over 0.3 eV (5.1 on average) were 15% off, and 95% had the right sign. So rev-vdW-DF2 missed our pass mark (0.5 eV and 15%). For 3 that burn two precursors' ligands, the mean absolute error was 5.53 eV (8.9% of the mean size) in rev-vdW-DF2, 4.46 (7.1%) in r²SCAN+rVV10, 5.67 (9.1%) in optB88-vdW and 4.88 (7.8%) in RPBE. So rev-vdW-DF2 missed our pass mark (the same).", "Against 15 barriers of small molecules on Ru, Rh, Ir and NiAl, derived from measurements (three are those of functionals that match molecular beams, one of them RPBE), the mean absolute error was 0.41 eV (46% of the mean size) in rev-vdW-DF2, 0.50 (55%) in r²SCAN+rVV10, 0.35 (39%) in optB88-vdW and 0.16 (18%) in RPBE. On average rev-vdW-DF2 put the 7 from the gas 0.56 eV (77%) too low, the 5 splittings on the surface 0.29 eV (31%) too low and the 3 recombinations 0.28 eV (22%) too high. In rev-vdW-DF2, 29 differences between them of over 0.2 eV (0.87 on average) were 58% off, and 86% had the right sign. So rev-vdW-DF2 missed our pass mark (0.2 eV and 25%, with differences under 50% off and 85% right in sign). RPBE met it. Trends between faces are barely tested. No measured case had a halogen, a precursor or a large ligand, or was on Mo or a silicide.", "Against 9 binding energies of H, O and small molecules on Ru, Rh and Ir, derived from measurements, the mean absolute error was 0.33 eV (29% of the mean size) in rev-vdW-DF2, 0.49 (43%) in r²SCAN+rVV10, 0.33 (29%) in optB88-vdW and 0.29 (25%) in RPBE. In rev-vdW-DF2, all of them were too strong. RPBE's error is mostly that of NH₃ and two alkanes, which it binds too weakly or not at all. In rev-vdW-DF2, 7 differences between them of over 0.2 eV (0.61 on average) were 25% off, and 100% had the right sign. So rev-vdW-DF2 missed our pass mark (0.2 eV and 25%, with differences under 50% off and 85% right in sign). Trends between faces are barely tested. No measured case had a halogen, a precursor or a large ligand, or was on Mo or a compound."], "this_network": {"fragments": 67, "steps": {"with a saddle": 89, "with no saddle on their lowest proposed path": 3, "with an estimated top": 2}, "layers": 16}, "how_steps_are_given": "Each functional's list is the reaction energy and the barrier (electronic, in eV), and log10 of the rate constant per second at 200, 300 and 400 °C. All are for the bare face, and count from reactants that lie apart, so crowding changes them. A rate is the constant times each reactant's coverage, and a landing's is for one site at its dose's pressure. The bonds and the prefactor are rev-vdW-DF2's, and the prefactor goes with the electronic barrier at 300 °C. The lists of fastest steps rank only scissions, chosen transfers and desorption, and not additions or most other reverse steps, which may be faster.", "cycle": {"simulation": "rev-vdW-DF2's at 275 °C", "outcome": "growth, off the film's composition, with solid C favoured; the co-reactant by itself, from the clean face, goes on depositing its own metal", "its last cycle's balance for each Cu atom, to two figures, without traces but with side reactions, which an endless supply of gas can make huge": "Cu(P(CH3)3)(acac)(g) + 1.4 Al(CH3)3(g) → 0.11 Cu9Al4(s) + 0.99 Al(acac)(CH3)2(g) + P(CH3)3(g) + 0.084 H2(g) + 2.3 CH3(g)", "route": "One closed route along that cycle's net flows, for one unit of Cu9Al4. Others run beside it, so its net reaction needn't be the balance.", "net": {"reaction": "9 Cu(P(CH3)3)(acac)(g) + 13 Al(CH3)3(g) → Cu9Al4(s) + 9 Al(acac)(CH3)2(g) + 9 P(CH3)3(g) + 21 CH3(g)", "electronic energy, and free energy at 200, 300 and 400 °C with each gas at 1 bar, in eV": {"rev-vdW-DF2": [13.9, 2.53, 0.57, -1.36], "r²SCAN+rVV10": [8.67, -2.69, -4.65, -6.59], "optB88-vdW": [13.7, 2.33, 0.37, -1.56], "RPBE": [14.34, 2.97, 1.01, -0.93]}, "agreement": "The functionals disagree on the sign at 300 °C, where they differ by up to 5.66 eV, or 343% of its mean size.", "by_other_methods": {"about": "Enthalpy at 298 K, partly from measurement. The gases and the solid's free atoms are in each method, in Gaussians, with rev-vdW-DF2's vibrations. The atoms condense by their elements' measured enthalpies of sublimation (CRC Handbook, 2000), and a compound forms from its elements in rev-vdW-DF2. It has no spin–orbit coupling, whose lowering of a heavy atom would put deposition further downhill. No rate or simulation uses it. Against the tabulated enthalpies of 12 reductions of gaseous halides and oxides by H₂, the mean absolute error was 0.46 eV (20% of the mean size) in ωB97M-V, 0.55 (23%) in ωB97M(2) and 0.35 (15%) in CCSD(T). So ωB97M-V missed our pass mark (0.5 eV and 15%). On the 26 reactions by which the slabs' methods were checked, the mean absolute error was 0.72 eV (21% of the mean size) in ωB97M-V, 0.85 (25%) in ωB97M(2) and 0.32 (9.4%) in CCSD(T). On the 3 that burn ligands, the mean absolute error was 1.68 eV (2.7% of the mean size) in ωB97M-V, 1.68 (2.7%) in ωB97M(2) and 0.32 (2.1%) in CCSD(T) (on the 1 that gave a value). No scored case had Rh or Ir.", "enthalpy_at_25_°C_eV": {"CCSD(T)": 13.82, "ωB97M-V": 12.59, "ωB97M(2)": 16.07}}}, "doses": [{"dose": "Cu(P(CH3)3)(acac)", "sum": "9/4 Cu9Al4(s) + 9 Cu(P(CH3)3)(acac)(g) → 9 Al(acac)* + 117/4 Cu* + 9 P(CH3)3(g)", "steps": [{"step": "Cu(P(CH3)3)(acac)(g) → Cu(P(CH3)3)(acac)*", "times": "9", "rev-vdW-DF2": [-2.69, 0.0, 3.7, 3.7, 3.6], "r²SCAN+rVV10": [-3.04, 0.0, 3.7, 3.7, 3.6], "optB88-vdW": [-2.86, 0.0, 3.7, 3.7, 3.6], "RPBE": [-0.89, 0.0, 3.7, 3.7, 3.6]}, {"step": "Cu(P(CH3)3)(acac)* → Cu(P(CH3)3)* + acac*", "times": "9", "note": "Its lowest proposed path had no saddle. Any further barrier is the height of a pose on that path over the lowest one.", "rev-vdW-DF2": [-1.12, 0.02, 11.8, 11.8, 11.8], "r²SCAN+rVV10": [-1.24, 0.0, 12.6, 12.5, 12.4], "optB88-vdW": [-1.04, 0.07, 11.3, 11.4, 11.5], "RPBE": [-1.22, 0.19, 10.0, 10.4, 10.6], "log10_prefactor": 12.0}, {"step": "Cu(P(CH3)3)* → Cu* + P(CH3)3*", "times": "9", "rev-vdW-DF2": [0.28, 0.69, 5.2, 6.5, 7.3], "r²SCAN+rVV10": [0.28, 0.74, 4.6, 6.0, 7.0], "optB88-vdW": [0.3, 0.7, 5.1, 6.4, 7.3], "RPBE": [0.29, 0.77, 4.3, 5.7, 6.7], "bonds_at_the_saddle": "Cu–P 2.63 Å", "log10_prefactor": 12.5}, {"step": "P(CH3)3* → P(CH3)3(g)", "times": "9", "rev-vdW-DF2": [1.22, 1.22, 4.3, 6.4, 7.8], "r²SCAN+rVV10": [1.46, 1.46, 1.7, 4.3, 6.0], "optB88-vdW": [1.22, 1.22, 4.4, 6.4, 7.8], "RPBE": [0.47, 0.47, 12.4, 13.0, 13.1], "log10_prefactor": 17.1}, {"step": "1/4 Cu9Al4(s) → 9/4 Cu(s) + Al*", "times": "9", "reaction_energy_eV": {"rev-vdW-DF2": 0.71, "r²SCAN+rVV10": 0.7, "optB88-vdW": 0.69, "RPBE": 0.72}}, {"step": "Al* + acac* → Al(acac)*", "times": "9", "note": "Its top is the highest of several saddles.", "rev-vdW-DF2": [-0.12, 0.63, 6.3, 7.5, 8.3], "r²SCAN+rVV10": [-0.12, 0.85, 3.9, 5.5, 6.6], "optB88-vdW": [-0.15, 0.57, 7.0, 8.0, 8.7], "RPBE": [0.15, 0.74, 5.2, 6.5, 7.5], "bonds_at_the_saddle": "Al–O 2.24 Å", "log10_prefactor": 13.0}, {"step": "Cu(s) → Cu*", "times": "81/4", "reaction_energy_eV": {"rev-vdW-DF2": 0.0, "r²SCAN+rVV10": -0.02, "optB88-vdW": 0.02, "RPBE": -0.13}}]}, {"dose": "Al(CH3)3", "sum": "9 Al(acac)* + 13 Al(CH3)3(g) + 117/4 Cu* → 13/4 Cu9Al4(s) + 9 Al(acac)(CH3)2(g) + 21 CH3(g)", "steps": [{"step": "Al(CH3)3(g) → Al(CH3)3*", "times": "13", "rev-vdW-DF2": [-0.87, 0.0, 5.0, 4.9, 4.9], "r²SCAN+rVV10": [-1.08, 0.0, 5.0, 4.9, 4.9], "optB88-vdW": [-0.9, 0.0, 5.0, 4.9, 4.9], "RPBE": [-0.03, 0.0, 0.4, 0.5, 0.7]}, {"step": "Al(CH3)3* → Al(CH3)2* + CH3*, with no saddle by assumption", "times": "13", "note": "Many starts of Al(CH3)3* fell apart as they relaxed on the learned potential PET-MAD, so the simulation lets it split and rejoin with no saddle, beside any path that has one. DFT didn't test that.", "reaction_energy_eV": {"rev-vdW-DF2": -0.31, "r²SCAN+rVV10": -0.38, "optB88-vdW": -0.32, "RPBE": -0.43}}, {"step": "Al(CH3)2* → Al(CH3)* + CH3*", "times": "13", "rev-vdW-DF2": [-0.08, 0.5, 6.3, 7.2, 7.9], "r²SCAN+rVV10": [-0.24, 0.32, 8.2, 8.8, 9.2], "optB88-vdW": [0.03, 0.57, 5.5, 6.6, 7.3], "RPBE": [-0.09, 0.63, 5.0, 6.1, 6.9], "bonds_at_the_saddle": "Al–C 2.56 Å", "log10_prefactor": 11.6}, {"step": "Al(CH3)* → Al* + CH3*", "times": "13", "rev-vdW-DF2": [0.08, 0.76, 3.6, 5.0, 6.0], "r²SCAN+rVV10": [-0.01, 0.9, 2.2, 3.8, 5.0], "optB88-vdW": [0.08, 0.76, 3.7, 5.0, 6.0], "RPBE": [0.22, 0.94, 1.7, 3.4, 4.6], "bonds_at_the_saddle": "Al–C 2.40 Å", "log10_prefactor": 11.7}, {"step": "Al(acac)* + CH3* → Al(acac)(CH3)*", "times": "9", "rev-vdW-DF2": [-0.75, 0.21, 9.8, 10.2, 10.5], "r²SCAN+rVV10": [-0.62, 0.24, 9.4, 9.9, 10.2], "optB88-vdW": [-0.87, 0.14, 10.5, 10.8, 11.0], "RPBE": [-0.57, 0.3, 8.9, 9.4, 9.8], "bonds_at_the_saddle": "Al–C 2.61 Å", "log10_prefactor": 12.0}, {"step": "Al(acac)(CH3)* + CH3* → Al(acac)(CH3)2*", "times": "9", "rev-vdW-DF2": [0.46, 1.16, -0.3, 1.9, 3.4], "r²SCAN+rVV10": [0.62, 1.21, -0.8, 1.4, 3.0], "optB88-vdW": [0.45, 1.18, -0.6, 1.6, 3.2], "RPBE": [0.5, 1.19, -0.6, 1.6, 3.1], "bonds_at_the_saddle": "Al–C 2.31 Å", "log10_prefactor": 12.0}, {"step": "Al(acac)(CH3)2* → Al(acac)(CH3)2(g)", "times": "9", "rev-vdW-DF2": [1.16, 1.16, 8.0, 10.1, 11.6], "r²SCAN+rVV10": [1.32, 1.32, 6.3, 8.7, 10.4], "optB88-vdW": [1.31, 1.31, 6.5, 8.8, 10.5], "RPBE": [-0.66, 0.0, 13.0, 13.1, 13.1], "log10_prefactor": 20.3}, {"step": "CH3* → CH3(g)", "times": "21", "rev-vdW-DF2": [2.19, 2.19, -6.5, -2.7, 0.0], "r²SCAN+rVV10": [2.18, 2.18, -6.4, -2.6, 0.1], "optB88-vdW": [2.18, 2.18, -6.4, -2.6, 0.0], "RPBE": [1.79, 1.79, -2.3, 0.8, 2.9], "log10_prefactor": 16.6}, {"step": "Cu* → Cu(s)", "times": "117/4", "reaction_energy_eV": {"rev-vdW-DF2": 0.0, "r²SCAN+rVV10": 0.02, "optB88-vdW": -0.02, "RPBE": 0.13}}, {"step": "9/4 Cu(s) + Al* → 1/4 Cu9Al4(s)", "times": "13", "reaction_energy_eV": {"rev-vdW-DF2": -0.71, "r²SCAN+rVV10": -0.7, "optB88-vdW": -0.69, "RPBE": -0.72}}]}]}, "competing_reactions": {"fastest_steps_of_each_reactant_and_ligand": {"Cu(P(CH3)3)(acac)*": [{"step": "Cu(P(CH3)3)(acac)* → Cu(P(CH3)3)* + acac*", "values": "as above"}, {"step": "Cu(P(CH3)3)(acac)* → Cu(acac)* + P(CH3)3*", "rev-vdW-DF2": [-0.62, 0.26, 10.1, 10.5, 10.9], "r²SCAN+rVV10": [-0.76, 0.35, 9.1, 9.8, 10.2], "optB88-vdW": [-0.53, 0.26, 10.1, 10.5, 10.9], "RPBE": [-0.69, 0.34, 9.2, 9.8, 10.3], "bonds_at_the_saddle": "Cu–P 2.89 Å", "log10_prefactor": 12.8}, {"step": "Cu(P(CH3)3)(acac)* → Cu(CH3C(O)CHC(CH2)O)(P(CH3)3)* + H*", "note": "Its top isn't a converged saddle, but is held where a learned potential's was.", "rev-vdW-DF2": [-0.18, 0.81, 5.4, 6.6, 7.5], "r²SCAN+rVV10": [-0.25, 0.72, 6.4, 7.4, 8.2], "optB88-vdW": [-0.14, 0.86, 4.9, 6.2, 7.1], "RPBE": [0.21, 1.07, 2.6, 4.3, 5.5], "log10_prefactor": 13.7}, {"step": "Cu(P(CH3)3)(acac)* → Cu(P(CH3)3)(acac)(g)", "rev-vdW-DF2": [2.69, 2.69, -9.1, -4.3, -0.9], "r²SCAN+rVV10": [3.04, 3.04, -12.9, -7.4, -3.6], "optB88-vdW": [2.86, 2.86, -10.9, -5.8, -2.2], "RPBE": [0.89, 0.89, 10.0, 11.5, 12.5], "log10_prefactor": 19.3}], "Al(CH3)3*": [{"step": "Al(CH3)3* → Al(CH3)2* + CH3*", "rev-vdW-DF2": [-0.31, 0.02, 12.6, 12.6, 12.7], "r²SCAN+rVV10": [-0.38, 0.01, 12.7, 12.7, 12.7], "optB88-vdW": [-0.32, 0.01, 12.7, 12.7, 12.7], "RPBE": [-0.43, 0.01, 12.7, 12.7, 12.7], "bonds_at_the_saddle": "Al–C 2.79 Å", "log10_prefactor": 12.8}, {"step": "Al(CH3)3* → Al(CH3)3(g)", "rev-vdW-DF2": [0.87, 0.87, 8.7, 10.1, 11.1], "r²SCAN+rVV10": [1.08, 1.08, 6.4, 8.3, 9.5], "optB88-vdW": [0.9, 0.9, 8.4, 9.9, 10.9], "RPBE": [0.03, 0.03, 13.0, 13.1, 13.1], "log10_prefactor": 17.8}], "acac*": [{"step": "acac* → CH3CCHC(CH3)O* + O*", "rev-vdW-DF2": [-0.79, 0.41, 7.7, 8.3, 8.8], "r²SCAN+rVV10": [-0.97, 0.46, 7.2, 7.9, 8.4], "optB88-vdW": [-0.95, 0.36, 8.2, 8.8, 9.1], "RPBE": [0.22, 1.1, 0.3, 2.3, 3.6], "bonds_at_the_saddle": "C–O 1.94 Å", "log10_prefactor": 12.0}, {"step": "acac* → CH3C(O)CHC(CH2)O* + H*", "rev-vdW-DF2": [0.11, 1.04, 2.7, 4.3, 5.5], "r²SCAN+rVV10": [0.02, 1.05, 2.6, 4.2, 5.4], "optB88-vdW": [0.16, 1.06, 2.5, 4.1, 5.3], "RPBE": [0.54, 1.29, 0.1, 2.1, 3.6], "bonds_at_the_saddle": "C–H 1.70 Å", "log10_prefactor": 13.5}], "P(CH3)3*": [{"step": "P(CH3)3* → P(CH3)3(g)", "values": "as above"}, {"step": "P(CH3)3* → P(CH3)2* + CH3*", "rev-vdW-DF2": [-0.06, -6.0, -2.7, -0.4], "r²SCAN+rVV10": [-0.16, 1.9, -7.0, -3.6, -1.1], "optB88-vdW": [-0.1, 1.81, -6.0, -2.7, -0.4], "RPBE": [-0.01, 2.01, -8.1, -4.5, -1.9], "bonds_at_the_saddle": "P–C 2.46 Å", "log10_prefactor": 13.2}], "CH3*": [{"step": "CH3* → CH2* + H*", "rev-vdW-DF2": [0.57, 1.35, -0.9, 1.4, 3.0], "r²SCAN+rVV10": [0.5, 1.33, -0.6, 1.6, 3.2], "optB88-vdW": [0.6, 1.42, -1.6, 0.8, 2.5], "RPBE": [0.72, 1.47, -2.1, 0.4, 2.2], "bonds_at_the_saddle": "C–H 1.92 Å", "log10_prefactor": 13.3}, {"step": "CH3* → CH3(g)", "values": "as above"}]}, "the_precursor_alone": {"about": "One dose and purge of the precursor on the clean face at 400 °C, in rev-vdW-DF2's simulation.", "gases_given_off_less_taken_up_per_nm2": {"H2(g)": 5.2, "Cu(P(CH3)3)(acac)(g)": -4.3, "P(CH3)3(g)": 4.3, "CH3CCH(g)": 0.44, "C2H2(g)": 0.21, "CH3CHCHC(CH3)O(g)": 0.046, "C2H4(g)": 0.0058}, "left_on_each_nm2": {"O*": 5.0, "CHCC*": 3.0, "Al*": 2.7, "Cu*": 2.4, "CH3CCHCCH2*": 0.3}, "one_of_its_routes": "1/2 CuAl2(s) + Cu(P(CH3)3)(acac)(g) → Al(acac)* + 3/2 Cu* + P(CH3)3(g)", "steps": [{"step": "Cu(P(CH3)3)(acac)(g) → Cu(P(CH3)3)(acac)*", "values": "as above"}, {"step": "Cu(P(CH3)3)(acac)* → Cu(P(CH3)3)* + acac*", "values": "as above"}, {"step": "Cu(P(CH3)3)* → Cu* + P(CH3)3*", "values": "as above"}, {"step": "P(CH3)3* → P(CH3)3(g)", "values": "as above"}, {"step": "1/2 CuAl2(s) → 1/2 Cu(s) + Al*", "reaction_energy_eV": {"rev-vdW-DF2": 0.27, "r²SCAN+rVV10": 0.19, "optB88-vdW": 0.28, "RPBE": 0.27}}, {"step": "Al* + acac* → Al(acac)*", "values": "as above"}, {"step": "Cu(s) → Cu*", "times": "1/2", "values": "as above"}]}, "by_thermodynamics": {"about": "Each reactant's most favourable overall reaction by itself or with the film, whatever its rate, among the calculated solids and this network's gases, by rev-vdW-DF2's free energy at 300 °C.", "Cu(P(CH3)3)(acac)": {"reaction": "14 CuAl2(s) + Cu(P(CH3)3)(acac)(g) → 2/3 Al2O3(s) + 8/3 Al4C3(s) + 15 CuAl(s) + AlP(s) + 8 H2(g)", "electronic energy, and free energy at 200, 300 and 400 °C with each gas at 1 bar, in eV": {"rev-vdW-DF2": [-9.52, -13.74, -14.25, -14.76], "r²SCAN+rVV10": [-11.2, -15.43, -15.93, -16.45], "optB88-vdW": [-11.58, -15.81, -16.31, -16.83], "RPBE": [-4.78, -9.0, -9.51, -10.02]}, "agreement": "The functionals agree on the sign at 300 °C, where they differ by up to 6.80 eV, or 49% of its mean size."}, "Al(CH3)3": {"reaction": "3 CuAl2(s) + Al(CH3)3(g) → Al4C3(s) + 3 CuAl(s) + 9/2 H2(g)", "electronic energy, and free energy at 200, 300 and 400 °C with each gas at 1 bar, in eV": {"rev-vdW-DF2": [-0.13, -2.18, -2.44, -2.7], "r²SCAN+rVV10": [-0.29, -2.34, -2.6, -2.87], "optB88-vdW": [-0.52, -2.57, -2.83, -3.1], "RPBE": [1.31, -0.74, -1.0, -1.27]}, "agreement": "The functionals agree on the sign at 300 °C, where they differ by up to 1.83 eV, or 83% of its mean size."}}, "decomposition_in_the_gas": {"method": "Single points in Gaussian bases in our DFT code, on PBE0-D3(BJ) structures, for the single steps that a search with the learned potential OrbMol-v2 found likeliest. Saddles have transition-state theory's rates, and bonds that break without one a ceiling, from rejoining at every collision. The rates are for 10 Pa of the vapour in 100 Pa of N2, and are forward ones alone, so less is lost where the products rejoin. Surfaces, chains and routes of several steps aren't counted, and can be far faster. Against 5 measured rates of silanes' and aluminium alkyls' eliminations at high pressure, the rates were off by a mean factor of 18.1 in ωB97M-V, 19.8 in PBE0-D3(BJ) and 86.0 in r²SCAN-D4. As free-energy barriers, in ωB97M-V, 8 differences between them of over 0.2 eV (0.68 on average) were 29% off, and 100% had the right sign. So ωB97M-V missed our pass mark (tenfold, with differences under 50% off and 85% right in sign). No transition metal's rate was checked, nor the slowing at low pressure. These rates aren't in the simulation.", "Cu(P(CH3)3)(acac)": {"fastest_at_400_°C": "Cu(P(CH3)3)(acac) → Cu(acac) + P(CH3)3", "log10 of a ceiling on the calculated channels' forward rate per second at 200, 300 and 400 °C": {"ωB97M-V": [-0.7, 2.6, 4.8], "PBE0-D3(BJ)": [-2.0, 1.4, 3.9], "r²SCAN-D4": [-4.5, -0.6, 2.1], "ωB97M(2)": [-3.0, 0.6, 3.1], "CCSD(T)": [-1.6, 4.1]}}, "Al(CH3)3": {"fastest_at_400_°C": "Al(CH3)3 → Al(CH3)2 + CH3", "log10 of a ceiling on the calculated channels' forward rate per second at 200, 300 and 400 °C": {"ωB97M-V": [-21.6, -14.8, -9.9], "PBE0-D3(BJ)": [-18.9, -12.6, -8.1], "r²SCAN-D4": [-17.6, -11.4, -7.1], "ωB97M(2)": [-21.1, -14.3, -9.6], "CCSD(T)": [-20.3, -13.7, -9.0]}}}}, "simulated_growth": {"about": "Simulated every 25 °C. Growth is the metal's atoms a nm² in the last cycle, and counts from 0.15. It's unlimited, as in chemical vapour deposition, if it's over 30 or if a dose of the precursor by itself still deposits over a quarter as much after 200 to 1,900 s of it, on the shared steps, which lack any traps or routes that this cycle's add. That deposit may then still be changing, by tenfold or more. What one reactant deposits otherwise is named at about that share, and etching is a net loss of the metal. Such rates assume an endless supply of gas. Self-limited growth needn't be saturated, since the cycle may clear the residues that stop a reactant by itself. A window is where growth is self-limited, the metal's share of the deposit is within 9 at.% of the film's, the precursor doesn't go on depositing with its residues, and no foreign solid is named. One is named only if it's favoured at the end of every dose (in unlimited growth, of the precursor's), among the elements and the incomplete set of compounds, nearly all binary, that were calculated. The face also has to hold over one atom a nm² of each of its foreign elements, even if only in whole ligands, so a solid may be favoured within a window too. Of several, the one that gains most for each of its atoms is named, though another may be more stable. Where the cycles swing, and no solid passes that test in all of them, one that passes it in over half of them is named. All four functionals put every checked deposition from a halide, a carbonyl or RuO4 too far uphill, by about half of its enthalpy's mean size, so a lack of growth, or etching, may be false even where they agree.", "doubt": "Any metal from the precursor by itself grows at this compound face's rates, though it would soon cover the face, so such growth may be false. As the precursor lands, a ligand already lets go of much of its hold on the metal, so its binding includes that, and its first barriers aren't those of the whole molecule. Whether a search finds such a form is partly chance, and can make similar precursors' binding differ by over 2 eV. The precursor's carbon has no sink in the model's main runs, so any that stays shuts the face, and limits the growth by assumption. A lack of deposition by the precursor alone, or a window's upper end, is therefore no sign that it's stable. In the other limit, if its carbon can also become graphite with no barrier, which may be too easy, the precursor alone still stops up to 650 °C in rev-vdW-DF2. Other residues, or fragments that don't reach bare C, can still shut the face, so that is no sign of stability either. At 300 °C in r²SCAN+rVV10 the cycles don't settle, but swing, and their mean is given. Such swings need the model's uniform layer, and may not be real. Near or below the simulated amounts of Cu* and O*, DFT's layers rebuild the face or react, so their saturation is unsure, and a real face may go on reacting.", "rev-vdW-DF2": {"outcomes": {"50 to 100 °C": "no growth of CuAl2, with solid Al2O3 favoured", "125 to 150 °C": "no growth of CuAl2, with solid C favoured", "175 to 250 °C": "no growth of CuAl2, with solid C favoured; the co-reactant by itself, from the clean face, goes on depositing its own metal", "275 to 325 °C": "growth, off the film's composition, with solid C favoured; the co-reactant by itself, from the clean face, goes on depositing its own metal", "350 °C": "no growth of CuAl2, with solid C favoured; the co-reactant by itself, from the clean face, goes on depositing its own metal", "375 to 500 °C": "the cycles deposit an excess of the co-reactant's metal, with solid C favoured; the co-reactant by itself, from the clean face, goes on depositing its own metal", "525 to 550 °C": "the cycles deposit an excess of the co-reactant's metal, off the film's composition, with solid C favoured; the co-reactant by itself, from the clean face, goes on depositing its own metal", "575 to 650 °C": "unlimited growth, off the film's composition, with solid C favoured; the co-reactant by itself, from the clean face, goes on depositing its own metal"}, "°C": [100, 150, 200, 250, 300, 350, 400], "Cu in a cycle": [0, 0, 0, 0.012, 0.36, 0.065, 0], "Al in a cycle": [0, 0, 0, 0.0053, 0.16, 0.43, 3.6], "Cu from the precursor alone, with no sink for its carbon": [0, 0, 0, 0, 0, 0, 0], "Cu from the precursor alone, if its residues can form solids, and its carbon graphite, with no barrier": [0, 0, 0, 0, 0.013, 0.007, 0], "atoms from Al(CH3)3 alone, in one dose after a long exposure of the clean face": [0, 0.047, 0.86, 10, 70, 340, 1300], "still_changing_in_the_last_cycle": "125, 250 and 325 to 375 °C", "earlier_cycles_that_did_grow_where_the_last_doesn't,_if_ten_or_more": {"350 °C": 72}, "where_the_layer_swings_from_cycle_to_cycle_so_that_the_last_ones'_mean_is_given": "600 °C", "C left in broken ligands by its first dose": [11, 11, 11, 11, 11, 11, 11], "at_250_°C_where_the_cycles_give_no_growth": {"left_on_each_nm2": {"O*": 4.6, "Al*": 2.5, "CH3CCHCCH2*": 2.1, "Cu*": 1.7}, "most_limiting_step": "None was confirmed. Making CH3CCHCCH2* → CH2CCH* + CH3C* ten times faster both ways raises the growth a few cycles later from 0.017 to 0.62, the most of 15 tried that pile up no residue, but that gain fades. Over the last 20 of 200 more cycles the mean growth is 0.057 with that haste, and 0.05 without. No other step was followed so long."}}, "r²SCAN+rVV10": {"outcomes": {"50 to 125 °C": "no growth of CuAl2, with solid Al2O3 favoured", "150 to 250 °C": "no growth of CuAl2, with solid C favoured; the co-reactant by itself, from the clean face, goes on depositing its own metal", "275 °C": "growth, off the film's composition, with solid C favoured; a dose converts or removes nearly all of the main solid within reach, so the amounts may depend on that assumed depth; the co-reactant by itself, from the clean face, goes on depositing its own metal", "300 °C": "growth, off the film's composition, with solid C favoured; the co-reactant by itself, from the clean face, goes on depositing its own metal", "325 to 650 °C": "the cycles deposit an excess of the co-reactant's metal, with solid C favoured; the co-reactant by itself, from the clean face, goes on depositing its own metal"}, "°C": [100, 150, 200, 250, 300, 350, 400], "Cu in a cycle": [0, 0, 0, 0, 1.2, 0, 0], "Al in a cycle": [0, 0, 0, 0.0061, 1.3, 8.7, 65], "Cu from the precursor alone, with no sink for its carbon": [0, 0, 0, 0, 0, 0, 0], "Cu from the precursor alone, if its residues can form solids, and its carbon graphite, with no barrier": [0, 0, 0, 0, 0.0055, 0.015, 0], "atoms from Al(CH3)3 alone, in one dose after a long exposure of the clean face": [0.011, 0.52, 10, 110, 760, 3900, 16000], "still_changing_in_the_last_cycle": "275 °C", "where_the_layer_swings_from_cycle_to_cycle_so_that_the_last_ones'_mean_is_given": "300 °C", "C left in broken ligands by its first dose": [11, 11, 11, 12, 12, 11, 11], "at_250_°C_where_the_cycles_give_no_growth": {"left_on_each_nm2": {"Al*": 7.3, "Al(CH3)*": 6.1, "O*": 4.6, "CH3CCHCCH2*": 2.2}, "most_limiting_step": "CH3CCHCCH2* → CH2CCH* + CH3C*, in the dose and purge of Al(CH3)3. Its barrier on the bare face is 1.83 eV. Made ten times faster both ways, it raises the growth a few cycles later from 0.00026 to 0.00045, the most of 4 tried that pile up no residue. Over the last 20 of 200 more cycles the mean growth is 0.98 with that haste, and 0.0001 without."}}, "optB88-vdW": {"outcomes": {"50 to 125 °C": "no growth of CuAl2, with solid Al2O3 favoured", "150 to 200 °C": "no growth of CuAl2, with solid C favoured", "225 to 250 °C": "no growth of CuAl2, with solid C favoured; the co-reactant by itself, from the clean face, goes on depositing its own metal", "275 to 350 °C": "growth, off the film's composition, with solid C favoured; the co-reactant by itself, from the clean face, goes on depositing its own metal", "375 °C": "no growth of CuAl2, with solid C favoured; the co-reactant by itself, from the clean face, goes on depositing its own metal", "400 °C": "growth, with solid C favoured; the co-reactant by itself, from the clean face, goes on depositing its own metal", "425 to 450 °C": "growth, off the film's composition, with solid C favoured; the co-reactant by itself, from the clean face, goes on depositing its own metal", "475 to 575 °C": "the cycles deposit an excess of the co-reactant's metal, off the film's composition, with solid C favoured; the co-reactant by itself, from the clean face, goes on depositing its own metal", "600 to 650 °C": "unlimited growth, off the film's composition, with solid C favoured; the co-reactant by itself, from the clean face, goes on depositing its own metal"}, "°C": [100, 150, 200, 250, 300, 350, 400], "Cu in a cycle": [0, 0, 0, 0.045, 0.36, 0.29, 1.0], "Al in a cycle": [0, 0, 0, 0.02, 0.16, 0.37, 3.0], "Cu from the precursor alone, with no sink for its carbon": [0, 0, 0, 0, 0, 0, 0], "Cu from the precursor alone, if its residues can form solids, and its carbon graphite, with no barrier": [0, 0, 0, 0, 0.0096, 0, 0], "atoms from Al(CH3)3 alone, in one dose after a long exposure of the clean face": [0, 0, 0.11, 1.4, 11, 59, 250], "still_changing_in_the_last_cycle": "150, 250 and 450 to 475 °C", "earlier_cycles_that_did_grow_where_the_last_doesn't,_if_ten_or_more": {"250 °C": 18}, "where_the_layer_swings_from_cycle_to_cycle_so_that_the_last_ones'_mean_is_given": "425 °C", "C left in broken ligands by its first dose": [11, 11, 11, 11, 11, 11, 8.9], "at_250_°C_where_the_cycles_give_no_growth": {"left_on_each_nm2": {"Cu*": 6.4, "O*": 4.7, "CH3CCHCCH2*": 2.1, "CHCC*": 0.18}, "most_limiting_step": "CH3* → CH3(g), in the dose and purge of Al(CH3)3. Its barrier on the bare face is 2.18 eV. Made ten times faster both ways, it raises the growth a few cycles later from 0.045 to 0.14, the most of 8 tried that pile up no residue. Over the last 20 of 200 more cycles the mean growth is 0.28 with that haste, and 0.045 without."}}, "RPBE": {"outcomes": {"50 to 100 °C": "no growth of CuAl2, with solid C favoured", "125 °C": "no growth of CuAl2, with solid Al2O3 favoured", "150 to 275 °C": "no growth of CuAl2, with solid C favoured", "300 °C": "no growth of CuAl2, with solid C favoured; the co-reactant by itself, from the clean face, goes on depositing its own metal", "325 °C": "the cycles deposit an excess of the co-reactant's metal, with solid C favoured; the co-reactant by itself, from the clean face, goes on depositing its own metal", "350 to 550 °C": "the cycles deposit an excess of the co-reactant's metal, with solid Al2O3 favoured; the co-reactant by itself, from the clean face, goes on depositing its own metal", "575 to 650 °C": "unlimited growth, off the film's composition, with solid Al2O3 favoured; the co-reactant by itself, from the clean face, goes on depositing its own metal"}, "°C": [100, 150, 200, 250, 300, 350, 400], "Cu in a cycle": [0.013, 0.0057, 0, 0, 0.0091, 0.0079, 0], "Al in a cycle": [0, 0, 0, 0.0086, 0.29, 3.5, 28], "Cu from the precursor alone, with no sink for its carbon": [0, 0, 0, 0, 0, 0.016, 0.011], "Cu from the precursor alone, if its residues can form solids, and its carbon graphite, with no barrier": [0, 0, 0, 0, 0, 0.019, 0.01], "atoms from Al(CH3)3 alone, in one dose after a long exposure of the clean face": [0, 0, 0, 0.012, 0.32, 3.7, 30], "still_changing_in_the_last_cycle": "75, 275, 350 and 425 to 450 °C", "earlier_cycles_that_did_grow_where_the_last_doesn't,_if_ten_or_more": {"50 °C": 24, "75 °C": 22, "100 °C": 12}, "C left in broken ligands by its first dose": [1.5, 11, 11, 11, 11, 11, 8.9], "at_300_°C_where_the_cycles_give_no_growth": {"left_on_each_nm2": {"Al*": 13, "O*": 5.1, "CH3CCHCCH2*": 1.9, "Al(CH3)*": 0.12}, "most_limiting_step": "The face is still slowly filling with O, of which the doses remove less than they bring."}}, "rev-vdW-DF2, if every adsorbate crowds every other": {"50 to 200 °C": "no growth of CuAl2, with solid Al2O3 favoured", "225 to 275 °C": "no growth of CuAl2, with solid C favoured", "300 to 325 °C": "no growth of CuAl2, with solid C favoured; the co-reactant by itself, from the clean face, goes on depositing its own metal", "350 to 625 °C": "no growth of CuAl2, with solid Al2O3 favoured; the co-reactant by itself, from the clean face, goes on depositing its own metal", "650 °C": "unlimited growth, with solid Al2O3 favoured; the co-reactant by itself, from the clean face, goes on depositing its own metal"}}, "one_simulated_cycle": {"about": "Cycle 100 of rev-vdW-DF2's simulation at 275 °C, on each nm². Only the largest amounts are given.", "doses": [{"dose": "Cu(P(CH3)3)(acac)", "gases_given_off_less_taken_up": {"P(CH3)3(g)": 0.16, "Cu(P(CH3)3)(acac)(g)": -0.16}, "left_after_its_purge": {"Cu*": 6.4, "O*": 4.8, "CH3CCHCCH2*": 1.4, "CHCC*": 1.3, "Al(acac)*": 0.16}, "change_in_solids": {"Cu3Al(s)": 0.095, "CuAl(s)": -0.038, "Cu9Al4(s)": -0.028}}, {"dose": "Al(CH3)3", "gases_given_off_less_taken_up": {"CH3(g)": 0.38, "Al(CH3)3(g)": -0.24, "Al(acac)(CH3)2(g)": 0.16, "H2(g)": 0.0093}, "left_after_its_purge": {"Cu*": 6.2, "O*": 4.8, "CH3CCHCCH2*": 1.4, "CHCC*": 1.3, "Al*": 0.088}, "change_in_solids": {"Cu3Al(s)": -0.095, "Cu9Al4(s)": 0.046, "CuAl(s)": 0.039}}]}, "simulated_window_up_to_400_°C": {"rev-vdW-DF2": "none", "r²SCAN+rVV10": "none", "optB88-vdW": "none", "RPBE": "none", "agreement": "No functional has one.", "rev-vdW-DF2, if every adsorbate crowds every other": "none"}}